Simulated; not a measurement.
{"formula": "K3Al4(PO4)2F9", "space_group": "P2_1/m", "property": "Bader charges", "method": {"name": "r²SCAN, with Bader's analysis of the density", "program": "our DFT code", "known_error": "In our tests on over 100 crystals, our DFT code's and VASP's mean charges of an element differed by 0.01 e in the median, and by about 0.3 e at most, in perchlorates, where our DFT code's match a calculation with all the electrons."}, "notes": ["A Bader charge is not an oxidation state: in a salt it's usually smaller, and in an alloy it also counts how the atoms share the space.", "Our own script averages the atoms' charges, and gives any maximum of the density on a bond between two like atoms of a non-metal or metalloid to those atoms.", "The remaining notes are on the crystal's structure and ground state.", "The gap in r²SCAN is typically 20 to 30% too narrow, by our tests."], "values": {"mean_charges_e": {"K": 0.91, "Al": 2.64, "P": 3.91, "O": -1.63, "F": -0.9}, "mean_basin_volumes_Å3": {"K": 20.6, "Al": 3.1, "P": 2.7, "O": 15.4, "F": 13.7}}, "structure": {"cell": {"a": 6.725, "b": 13.881, "c": 7.274, "beta": 105.89}, "sites": [["K", "2e", 0.0786, 0.25, 0.0429], ["K", "4f", 0.1866, 0.5102, 0.2912], ["Al", "2e", 0.0265, 0.25, 0.5523], ["Al", "2e", 0.5167, 0.25, 0.5395], ["Al", "4f", 0.3276, 0.6224, 0.8182], ["P", "4f", 0.3463, 0.1017, 0.7858], ["O", "4f", 0.1362, 0.154, 0.7245], ["O", "4f", 0.3146, 0.5018, 0.7095], ["O", "4f", 0.4215, 0.1038, 0.0043], ["O", "4f", 0.4978, 0.6505, 0.3024], ["F", "2e", 0.2355, 0.25, 0.4367], ["F", "2e", 0.6764, 0.25, 0.1088], ["F", "2e", 0.7956, 0.25, 0.6327], ["F", "4f", 0.0908, 0.6567, 0.6222], ["F", "4f", 0.1553, 0.592, 0.9551], ["F", "4f", 0.4722, 0.6614, 0.6461]], "relaxed_in": "r²SCAN", "starting_structure": "a measured one from the Crystallography Open Database"}, "ground_state": {"method": "r²SCAN", "program": "our DFT code", "energy_above_hull_meV_per_atom": 0, "magnetic_order": "none"}, "run_times": {"this_property": ["Our DFT code, r²SCAN single point with Bader charges (52 atoms, 60 k-points): 42 s on 16 vCPUs (AMD EPYC)."]}}